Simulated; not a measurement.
{"material": "Pb on Cd₂SeTe(001)", "family": "semiconductors under one contact", "design": {"semiconductor": "Cd2SeTe", "face": "(001)", "contact": "Pb"}, "name": "Pb on Cd₂SeTe(001)", "semiconductor": "Cd2SeTe", "semiconductor_face": "(001)", "contact": "Pb", "contact_structure": "fcc", "contact_space_group": "Fm-3m", "spin": "none, so any magnetic order is left out", "terminating_element": null, "segregated_element": null, "method": "Periodic cells of alternating semiconductor and contact, each with two interfaces and its own orientation of the contact, which takes the strain. The learned potential PET-MAD chose each cell's endings and arrangement. Our DFT code then relaxed all but the semiconductor's middle in r²SCAN (PAW, 480 eV). A barrier joins r²SCAN's Fermi level to the bulk's HSE06 band edges through the electrostatic potential in that middle, with spin–orbit coupling in the valence edge. It and the interface energy are means of the cell's two interfaces. The interface energy is against the bulk semiconductor and the strained contact, whose strain energy is the learned potential's, at the chemical potentials given, which are in the middle of any range that is left free, and against the pure element for any added atoms. That with no reservoir has each cell at the potentials that favour it least, of those that the two crystals allow with the difference between the two mixed elements held as given. A relaxation has settled once its forces are under 0.12 eV/Å and the next step promises under 0.03 eV, or once they are under 0.35 eV/Å and two steps have gained under 0.03 eV.", "check_against_measurements": {"summary": "The calculated electron barriers were compared with 84 published values, for cleanly laid metals and a few silicides on 16 semiconductors, and their difference between two semiconductors under one contact was 0.42 eV off (root mean square), or 0.38 eV without two partly finished cases. Diamond, SiC, GaN and ZnO were then set aside, as their barriers had been 0.6 to 1.2 eV off in separate checks of changing the contact, and on the other eleven it was 0.30 eV off, against 0.58 eV for predicting none, with barriers that were 0.16 eV too low on average, and nearly 0.4 eV on ZnS, ZnTe and CdTe. The difference between two contacts on one III–V crystal was worse than predicting none, and so was that between two nitrides or other such compounds on Si or Ge. On Ge, counting a later comparison, six of the seven contacts that were calculated under 0.35 eV measure 0.49 to 0.60. The ordered alloys, InAs, GaSb, AlSb, AlP, BP, BAs, BeTe, CdSe, the polar faces of CdS, compound contacts on any of these but Si and Ge, hole barriers, interface energies and the effect of changing the face are unchecked.", "properties": {"electron barrier": {"bar": "missed, with an error in a change of 0.42 eV, against a bar of 0.40 and 1.50 for predicting no change, once two partly finished cases are counted", "least_change_taken_as_resolved": "0.45 eV"}}, "failed": {"a barrier's change between two contacts on one III–V crystal": "an error in a change of 0.22 eV, against a bar of 0.40 and 0.17 for predicting no change", "a barrier's change between two nitrides or other such compounds on Si or Ge": "an error in a change of 0.36 eV, against a bar of 0.40 and 0.26 for predicting no change"}}, "notes": ["every interface is clean and at 0 K; the search lets the outer 3 to 4 Å of each crystal mix, which for a reactive metal can take up most or all of the contact, as that may be only 11 Å thick", "the search is short and can miss the lowest arrangement, and the barriers have no image lowering or band bending", "the k-mesh is shifted to leave out the zone's centre, so states at a band's very edge aren't sampled; a negative barrier means that the Fermi level lies in the band, and its size is rough", "VASP supplied the band edges' small steps from the k-mesh to the true extrema, and the spin–orbit shift", "the two mixed elements' chemical potentials differ as the energies of formation of CdSe and CdTe do, or as nearly as the contact allows", "Cd₂SeTe is an ordered crystal, which stands for the alloy with equal parts", "a parent compound's calculated gap is 0.2 to 0.4 eV too narrow, so this crystal's is probably narrower than the real alloy's"], "caution": "Some of these results are doubtful; see the notes after them.", "electron_barrier_eV": -0.05, "hole_barrier_eV": 1.15, "hse06_band_gap_eV": 1.1, "interface_energy_J_per_m2": 0.29, "interface_energy_with_no_reservoir_J_per_m2": 0.56, "values_are": "means over the cells", "cells_without_a_result": 0, "barrier_standard_error_eV": 0.07, "barrier_standard_error_is": "from the 0.14 eV by which such a contact's cells usually scatter", "chemical_potentials_against_the_elements_eV": {"Cd": -0.55, "Se": -0.95, "Te": -0.55, "Pb": 0.0}, "cells": [{"contact_face": "(111)", "contact_strains_percent": [4.0, 0.1], "area_angstrom2": 101.3, "formula": "Cd40Pb36Se20Te25", "electron_barrier_eV": -0.16, "hole_barrier_eV": 1.26, "interface_energy_J_per_m2": 0.3, "rough_electron_barriers_at_the_semiconductors_upper_and_lower_faces_from_the_field_in_its_middle_eV": [-0.07, -0.25], "k_mesh": [4, 2, 1], "largest_force_eV_per_angstrom": 0.076, "relaxation_settled": true, "thickest_mixed_layer_angstrom": 0.0, "contact_atoms": 36, "contact_atoms_over_3.6_angstrom_from_the_semiconductors": 27, "structure_from_the_learned_potential": {"lattice_angstrom": [[4.5, 4.501, 0.0], [-13.501, 9.002, 0.0], [0.815, -3.837, 39.538]], "species": ["Pb", "Pb", "Pb", "Pb", "Pb", "Pb", "Pb", "Pb", "Pb", "Pb", "Pb", "Pb", "Pb", "Te", "Te", "Te", "Te", "Te", "Cd", "Cd", "Cd", "Cd", "Cd", "Se", "Se", "Se", "Se", "Se", "Cd", "Cd", "Cd", "Cd", "Cd", "Te", "Te", "Te", "Te", "Te", "Cd", "Cd", "Cd", "Cd", "Cd", "Se", "Se", "Se", "Se", "Se", "Cd", "Cd", "Cd", "Cd", "Cd", "Te", "Te", "Te", "Te", "Te", "Cd", "Cd", "Cd", "Cd", "Cd", "Se", "Se", "Se", "Se", "Se", "Cd", "Cd", "Cd", "Cd", "Cd", "Te", "Te", "Te", "Te", "Te", "Cd", "Cd", "Cd", "Cd", "Cd", "Se", "Se", "Se", "Se", "Se", "Cd", "Cd", "Cd", "Cd", "Cd", "Te", "Te", "Te", "Te", "Te", "Pb", "Pb", "Pb", "Pb", "Pb", "Pb", "Pb", "Pb", "Pb", "Pb", "Pb", "Pb", "Pb", "Pb", "Pb", "Pb", "Pb", "Pb", "Pb", "Pb", "Pb", "Pb", "Pb"], "cartesian_positions_angstrom": [[-11.089, 11.306, -14.9], [-5.097, 9.591, -14.942], [-3.672, 3.598, -14.909], [-6.117, 6.262, -14.944], [-2.652, 7.0, -14.929], [-7.676, 11.983, -14.9], [-8.616, 8.669, -14.926], [-0.094, 4.631, -14.884], [-1.103, 1.181, -14.75], [-11.229, 9.516, -12.2], [-2.223, 4.457, -12.072], [-2.27, 8.87, -12.139], [-6.78, 9.088, -12.055], [-4.514, 6.75, -11.102], [-9.005, 6.742, -11.119], [0.016, 6.822, -11.138], [-0.058, 2.26, -11.155], [-8.936, 11.227, -11.071], [0.073, 4.503, -9.34], [-0.072, 0.055, -9.322], [-9.048, 8.992, -9.232], [-4.5, 9.026, -9.242], [-4.481, 4.486, -9.217], [-11.31, 8.998, -7.832], [-6.75, 4.504, -7.81], [-6.761, 8.993, -7.816], [2.241, 4.502, -7.812], [-2.199, 4.507, -7.839], [-6.75, 11.252, -6.324], [-2.25, 6.751, -6.324], [-6.75, 6.751, -6.324], [-11.251, 11.252, -6.324], [-2.25, 2.25, -6.324], [-9.0, 6.751, -4.631], [0.0, 6.751, -4.631], [-4.5, 6.751, -4.631], [-9.0, 11.252, -4.631], [0.0, 2.25, -4.631], [-9.0, 9.002, -2.94], [-4.5, 4.501, -2.94], [-4.5, 9.002, -2.94], [0.0, 0.0, -2.94], [0.0, 4.501, -2.94], [-11.251, 9.002, -1.47], [-6.75, 4.501, -1.47], [-6.75, 9.002, -1.47], [2.25, 4.501, -1.47], [-2.25, 4.501, -1.47], [-6.75, 11.252, 0.0], [-2.25, 6.751, 0.0], [-6.75, 6.751, 0.0], [-11.251, 11.252, 0.0], [-2.25, 2.25, 0.0], [-9.0, 6.751, 1.693], [0.0, 6.751, 1.693], [-4.5, 6.751, 1.693], [-9.0, 11.252, 1.693], [0.0, 2.25, 1.693], [-9.0, 9.002, 3.384], [-4.5, 4.501, 3.384], [-4.5, 9.002, 3.384], [0.0, 0.0, 3.384], [0.0, 4.501, 3.384], [-11.251, 9.002, 4.854], [-6.75, 4.501, 4.854], [-6.75, 9.002, 4.854], [2.25, 4.501, 4.854], [-2.25, 4.501, 4.854], [-6.75, 11.252, 6.324], [-2.25, 6.751, 6.324], [-6.75, 6.751, 6.324], [-11.251, 11.252, 6.324], [-2.25, 2.25, 6.324], [-8.998, 6.723, 8.023], [-0.004, 6.763, 8.024], [-4.501, 6.74, 8.027], [-9.005, 11.246, 8.026], [0.003, 2.242, 8.025], [-9.026, 8.982, 9.682], [0.03, 4.503, 9.685], [-13.502, 8.994, 9.708], [-4.551, 4.502, 9.719], [-4.444, 8.979, 9.715], [-2.255, 4.507, 11.145], [-6.743, 8.971, 11.139], [2.255, 4.538, 11.208], [-11.256, 8.944, 11.202], [-6.75, 4.486, 11.286], [-11.246, 11.241, 12.588], [-2.299, 2.322, 12.66], [-6.697, 11.16, 12.65], [-2.224, 6.669, 12.694], [-6.756, 6.809, 12.684], [0.025, 2.354, 14.332], [-9.015, 11.102, 14.328], [-4.5, 6.717, 14.416], [0.012, 6.669, 14.456], [-9.004, 6.793, 14.435], [4.522, 4.477, 16.202], [-10.145, 9.012, 16.28], [-5.201, 4.458, 16.35], [1.195, 4.443, 16.274], [-3.892, 8.993, 16.348], [2.299, 2.337, 19.045], [-5.363, 9.92, 19.104], [-0.291, 4.857, 19.055], [-6.158, 6.56, 19.061], [-2.748, 7.181, 19.133], [-3.586, 3.882, 19.067], [-8.623, 8.94, 19.084], [-7.739, 12.307, 19.258], [-1.22, 1.462, 19.132], [-5.78, 4.34, 21.745], [-2.265, 5.381, 21.964], [-8.252, 6.821, 21.864], [-4.819, 7.88, 21.845], [-10.699, 9.457, 21.841], [-7.242, 10.427, 22.08], [0.211, 2.816, 21.843], [3.74, 3.873, 21.919], [1.202, 6.276, 21.873]]}, "structure_relaxed_in_r2scan": {"lattice_angstrom": [[4.5, 4.501, 0.0], [-13.501, 9.002, 0.0], [0.853, -3.769, 39.492]], "species": ["Pb", "Pb", "Pb", "Pb", "Pb", "Pb", "Pb", "Pb", "Pb", "Pb", "Pb", "Pb", "Pb", "Te", "Te", "Te", "Te", "Te", "Cd", "Cd", "Cd", "Cd", "Cd", "Se", "Se", "Se", "Se", "Se", "Cd", "Cd", "Cd", "Cd", "Cd", "Te", "Te", "Te", "Te", "Te", "Cd", "Cd", "Cd", "Cd", "Cd", "Se", "Se", "Se", "Se", "Se", "Cd", "Cd", "Cd", "Cd", "Cd", "Te", "Te", "Te", "Te", "Te", "Cd", "Cd", "Cd", "Cd", "Cd", "Se", "Se", "Se", "Se", "Se", "Cd", "Cd", "Cd", "Cd", "Cd", "Te", "Te", "Te", "Te", "Te", "Cd", "Cd", "Cd", "Cd", "Cd", "Se", "Se", "Se", "Se", "Se", "Cd", "Cd", "Cd", "Cd", "Cd", "Te", "Te", "Te", "Te", "Te", "Pb", "Pb", "Pb", "Pb", "Pb", "Pb", "Pb", "Pb", "Pb", "Pb", "Pb", "Pb", "Pb", "Pb", "Pb", "Pb", "Pb", "Pb", "Pb", "Pb", "Pb", "Pb", "Pb"], "cartesian_positions_angstrom": [[-11.123, 11.224, -14.939], [-5.066, 9.663, -14.858], [-3.586, 3.597, -14.931], [-6.163, 6.266, -14.93], [-2.593, 7.09, -14.903], [-7.635, 11.992, -14.944], [-8.528, 8.672, -14.877], [-0.054, 4.716, -14.863], [-1.128, 1.275, -14.775], [-11.271, 9.48, -12.114], [-2.213, 4.478, -12.037], [-2.275, 8.918, -11.998], [-6.829, 9.003, -11.995], [-4.539, 6.714, -11.083], [-9.044, 6.753, -11.141], [0.061, 6.782, -11.145], [-0.06, 2.254, -11.083], [-8.976, 11.254, -11.07], [0.095, 4.512, -9.338], [-0.092, 0.043, -9.308], [-9.055, 9.028, -9.241], [-4.514, 9.026, -9.258], [-4.471, 4.435, -9.217], [-11.312, 8.996, -7.805], [-6.756, 4.5, -7.795], [-6.769, 8.994, -7.795], [2.241, 4.501, -7.766], [-2.191, 4.504, -7.812], [-6.75, 11.252, -6.324], [-2.25, 6.751, -6.324], [-6.75, 6.751, -6.324], [-11.251, 11.252, -6.324], [-2.25, 2.25, -6.324], [-9.0, 6.751, -4.631], [0.0, 6.751, -4.631], [-4.5, 6.751, -4.631], [-9.0, 11.252, -4.631], [0.0, 2.25, -4.631], [-9.0, 9.002, -2.94], [-4.5, 4.501, -2.94], [-4.5, 9.002, -2.94], [0.0, 0.0, -2.94], [0.0, 4.501, -2.94], [-11.251, 9.002, -1.47], [-6.75, 4.501, -1.47], [-6.75, 9.002, -1.47], [2.25, 4.501, -1.47], [-2.25, 4.501, -1.47], [-6.75, 11.252, 0.0], [-2.25, 6.751, 0.0], [-6.75, 6.751, 0.0], [-11.251, 11.252, 0.0], [-2.25, 2.25, 0.0], [-9.0, 6.751, 1.693], [0.0, 6.751, 1.693], [-4.5, 6.751, 1.693], [-9.0, 11.252, 1.693], [0.0, 2.25, 1.693], [-9.0, 9.002, 3.384], [-4.5, 4.501, 3.384], [-4.5, 9.002, 3.384], [0.0, 0.0, 3.384], [0.0, 4.501, 3.384], [-11.251, 9.002, 4.854], [-6.75, 4.501, 4.854], [-6.75, 9.002, 4.854], [2.25, 4.501, 4.854], [-2.25, 4.501, 4.854], [-6.75, 11.252, 6.324], [-2.25, 6.751, 6.324], [-6.75, 6.751, 6.324], [-11.251, 11.252, 6.324], [-2.25, 2.25, 6.324], [-8.997, 6.727, 8.013], [-0.004, 6.762, 8.014], [-4.5, 6.744, 8.014], [-9.004, 11.248, 8.016], [0.004, 2.244, 8.016], [-9.035, 8.984, 9.696], [0.039, 4.503, 9.699], [-13.503, 8.996, 9.723], [-4.561, 4.505, 9.727], [-4.435, 8.982, 9.725], [-2.256, 4.512, 11.109], [-6.741, 8.971, 11.106], [2.259, 4.544, 11.193], [-11.258, 8.945, 11.184], [-6.749, 4.497, 11.276], [-11.245, 11.242, 12.596], [-2.292, 2.338, 12.646], [-6.704, 11.154, 12.631], [-2.224, 6.665, 12.677], [-6.756, 6.829, 12.69], [0.015, 2.368, 14.304], [-9.002, 11.087, 14.299], [-4.487, 6.722, 14.386], [0.014, 6.658, 14.41], [-9.017, 6.797, 14.407], [4.529, 4.474, 16.177], [-10.178, 9.004, 16.262], [-5.202, 4.43, 16.297], [1.246, 4.436, 16.252], [-3.883, 8.994, 16.319], [2.276, 2.33, 19.08], [-5.368, 9.906, 19.116], [-0.238, 4.869, 19.057], [-6.176, 6.558, 19.127], [-2.728, 7.225, 19.188], [-3.661, 3.842, 19.072], [-8.681, 8.831, 19.1], [-7.716, 12.314, 19.258], [-1.248, 1.512, 19.137], [-5.734, 4.294, 21.811], [-2.348, 5.394, 21.971], [-8.22, 6.8, 21.852], [-4.816, 7.921, 21.842], [-10.76, 9.488, 21.879], [-7.268, 10.393, 22.054], [0.152, 2.878, 21.82], [3.746, 3.854, 21.862], [1.261, 6.268, 21.863]]}}, {"contact_face": "(311)", "contact_strains_percent": [4.0, -5.9], "area_angstrom2": 60.8, "formula": "Cd24Pb27Se13Te15", "electron_barrier_eV": -0.02, "hole_barrier_eV": 1.12, "interface_energy_J_per_m2": 0.27, "k_mesh": [4, 4, 1], "largest_force_eV_per_angstrom": 0.064, "relaxation_settled": true, "thickest_mixed_layer_angstrom": 1.0, "contact_atoms": 27, "contact_atoms_over_3.6_angstrom_from_the_semiconductors": 19, "structure_from_the_learned_potential": {"lattice_angstrom": [[4.5, 4.501, 0.0], [-9.0, 4.501, 0.0], [-5.261, 0.322, 42.683]], "species": ["Pb", "Pb", "Pb", "Pb", "Pb", "Pb", "Se", "Pb", "Pb", "Te", "Te", "Te", "Cd", "Cd", "Cd", "Se", "Se", "Se", "Cd", "Cd", "Cd", "Te", "Te", "Te", "Cd", "Cd", "Cd", "Se", "Se", "Se", "Cd", "Cd", "Cd", "Te", "Te", "Te", "Cd", "Cd", "Cd", "Se", "Se", "Se", "Cd", "Cd", "Cd", "Te", "Te", "Te", "Cd", "Cd", "Cd", "Se", "Se", "Se", "Cd", "Cd", "Cd", "Te", "Te", "Te", "Pb", "Pb", "Pb", "Pb", "Pb", "Pb", "Pb", "Pb", "Pb", "Pb", "Pb", "Pb", "Pb", "Pb", "Pb", "Pb", "Pb", "Pb", "Pb"], "cartesian_positions_angstrom": [[1.405, 2.712, -16.447], [-4.577, 5.899, -16.395], [-1.64, 4.306, -16.434], [-0.122, 0.039, -15.168], [1.319, 5.841, -15.309], [-2.349, 6.659, -13.078], [-5.38, 4.588, -13.927], [2.523, 2.51, -12.944], [-2.565, 3.314, -12.92], [-0.075, 6.668, -10.977], [-0.074, 2.186, -11.212], [-4.396, 6.781, -10.79], [0.027, 4.318, -9.342], [-4.523, 4.396, -9.232], [-4.522, 9.14, -9.247], [-6.771, 4.518, -7.796], [2.226, 4.5, -7.82], [-2.226, 4.479, -7.841], [-2.25, 6.751, -6.324], [-6.75, 6.751, -6.324], [-2.25, 2.25, -6.324], [0.0, 6.751, -4.631], [-4.5, 6.751, -4.631], [0.0, 2.25, -4.631], [-4.5, 4.501, -2.94], [0.0, 0.0, -2.94], [0.0, 4.501, -2.94], [-6.75, 4.501, -1.47], [2.25, 4.501, -1.47], [-2.25, 4.501, -1.47], [-2.25, 6.751, 0.0], [-6.75, 6.751, 0.0], [-2.25, 2.25, 0.0], [0.0, 6.751, 1.693], [-4.5, 6.751, 1.693], [0.0, 2.25, 1.693], [-4.5, 4.501, 3.384], [0.0, 0.0, 3.384], [0.0, 4.501, 3.384], [-6.75, 4.501, 4.854], [2.25, 4.501, 4.854], [-2.25, 4.501, 4.854], [-2.25, 6.751, 6.324], [-6.75, 6.751, 6.324], [-2.25, 2.25, 6.324], [0.005, 6.723, 8.021], [-4.507, 6.76, 8.016], [-0.001, 2.237, 8.035], [-4.49, 4.495, 9.664], [0.054, 4.48, 9.724], [4.428, 4.49, 9.726], [-2.241, 4.538, 11.155], [-6.759, 4.436, 11.13], [2.244, 4.489, 11.293], [-2.31, 2.372, 12.66], [-6.74, 6.599, 12.632], [-2.172, 6.756, 12.676], [-4.489, 2.111, 14.473], [-4.474, 6.742, 14.36], [-0.004, 2.288, 14.459], [2.547, 4.484, 15.357], [-4.451, 4.457, 16.408], [-1.32, 3.891, 17.145], [-7.457, 5.597, 17.217], [-5.101, 7.868, 18.314], [-1.897, 6.903, 18.605], [1.393, 5.597, 18.383], [-0.144, 2.416, 19.885], [-3.201, 3.978, 20.086], [-6.213, 5.339, 20.326], [-0.373, 5.599, 21.496], [-3.464, 7.116, 21.588], [2.657, 4.262, 21.265], [-5.074, 4.271, 23.382], [0.913, 1.245, 23.184], [-2.066, 2.79, 23.07], [-5.217, 7.528, 24.686], [0.816, 4.462, 24.616], [-2.186, 5.954, 24.584]]}, "structure_relaxed_in_r2scan": {"lattice_angstrom": [[4.5, 4.501, 0.0], [-9.0, 4.501, 0.0], [-5.237, 0.455, 42.593]], "species": ["Pb", "Pb", "Pb", "Pb", "Pb", "Pb", "Se", "Pb", "Pb", "Te", "Te", "Te", "Cd", "Cd", "Cd", "Se", "Se", "Se", "Cd", "Cd", "Cd", "Te", "Te", "Te", "Cd", "Cd", "Cd", "Se", "Se", "Se", "Cd", "Cd", "Cd", "Te", "Te", "Te", "Cd", "Cd", "Cd", "Se", "Se", "Se", "Cd", "Cd", "Cd", "Te", "Te", "Te", "Cd", "Cd", "Cd", "Se", "Se", "Se", "Cd", "Cd", "Cd", "Te", "Te", "Te", "Pb", "Pb", "Pb", "Pb", "Pb", "Pb", "Pb", "Pb", "Pb", "Pb", "Pb", "Pb", "Pb", "Pb", "Pb", "Pb", "Pb", "Pb", "Pb"], "cartesian_positions_angstrom": [[1.458, 2.769, -16.534], [-4.717, 5.701, -16.376], [-1.631, 4.372, -16.504], [-0.016, 0.003, -15.286], [1.441, 5.843, -15.22], [-2.432, 6.67, -13.101], [-5.255, 4.557, -13.825], [2.454, 2.467, -13.012], [-2.527, 3.308, -12.854], [-0.117, 6.7, -10.949], [-0.055, 2.185, -11.125], [-4.456, 6.803, -10.798], [0.04, 4.362, -9.328], [-4.526, 4.43, -9.224], [-4.509, 9.112, -9.21], [-6.764, 4.517, -7.758], [2.232, 4.503, -7.786], [-2.223, 4.486, -7.819], [-2.25, 6.751, -6.324], [-6.75, 6.751, -6.324], [-2.25, 2.25, -6.324], [0.0, 6.751, -4.631], [-4.5, 6.751, -4.631], [0.0, 2.25, -4.631], [-4.5, 4.501, -2.94], [0.0, 0.0, -2.94], [0.0, 4.501, -2.94], [-6.75, 4.501, -1.47], [2.25, 4.501, -1.47], [-2.25, 4.501, -1.47], [-2.25, 6.751, 0.0], [-6.75, 6.751, 0.0], [-2.25, 2.25, 0.0], [0.0, 6.751, 1.693], [-4.5, 6.751, 1.693], [0.0, 2.25, 1.693], [-4.5, 4.501, 3.384], [0.0, 0.0, 3.384], [0.0, 4.501, 3.384], [-6.75, 4.501, 4.854], [2.25, 4.501, 4.854], [-2.25, 4.501, 4.854], [-2.25, 6.751, 6.324], [-6.75, 6.751, 6.324], [-2.25, 2.25, 6.324], [0.005, 6.725, 8.02], [-4.506, 6.765, 8.017], [-0.001, 2.244, 8.032], [-4.497, 4.497, 9.674], [0.062, 4.485, 9.742], [4.422, 4.499, 9.737], [-2.243, 4.537, 11.138], [-6.765, 4.469, 11.126], [2.246, 4.493, 11.294], [-2.309, 2.387, 12.673], [-6.707, 6.61, 12.67], [-2.225, 6.768, 12.645], [-4.526, 2.096, 14.404], [-4.459, 6.801, 14.389], [-0.016, 2.257, 14.501], [2.409, 4.487, 15.341], [-4.447, 4.416, 16.342], [-1.36, 3.809, 17.149], [-7.432, 5.497, 17.174], [-5.045, 7.815, 18.342], [-1.753, 6.878, 18.737], [1.436, 5.438, 18.423], [-0.137, 2.353, 19.619], [-3.166, 3.973, 20.141], [-6.295, 5.311, 20.289], [-0.303, 5.683, 21.62], [-3.506, 7.003, 21.496], [2.67, 4.291, 21.335], [-5.095, 4.514, 23.287], [0.797, 1.278, 23.042], [-2.139, 2.867, 23.068], [-5.134, 7.541, 24.783], [0.832, 4.408, 24.512], [-2.068, 6.071, 24.53]]}}, {"contact_face": "(100)", "contact_strains_percent": [0.7, 0.7], "area_angstrom2": 101.3, "formula": "Cd35Pb42Se21Te20", "electron_barrier_eV": 0.01, "hole_barrier_eV": 1.09, "interface_energy_J_per_m2": 0.33, "k_mesh": [4, 4, 1], "largest_force_eV_per_angstrom": 0.075, "relaxation_settled": true, "thickest_mixed_layer_angstrom": 1.1, "contact_atoms": 42, "contact_atoms_over_3.6_angstrom_from_the_semiconductors": 29, "structure_from_the_learned_potential": {"lattice_angstrom": [[-9.0, 4.501, 0.0], [-4.5, -9.002, 0.0], [0.536, 3.286, 38.857]], "species": ["Pb", "Pb", "Pb", "Pb", "Pb", "Pb", "Pb", "Pb", "Se", "Pb", "Pb", "Pb", "Pb", "Pb", "Te", "Te", "Te", "Te", "Te", "Cd", "Cd", "Cd", "Cd", "Cd", "Se", "Se", "Se", "Se", "Se", "Cd", "Cd", "Cd", "Cd", "Cd", "Te", "Te", "Te", "Te", "Te", "Cd", "Cd", "Cd", "Cd", "Cd", "Se", "Se", "Se", "Se", "Se", "Cd", "Cd", "Cd", "Cd", "Cd", "Te", "Te", "Te", "Te", "Te", "Cd", "Cd", "Cd", "Cd", "Cd", "Se", "Se", "Se", "Se", "Se", "Cd", "Cd", "Cd", "Cd", "Cd", "Te", "Te", "Te", "Te", "Te", "Cd", "Cd", "Cd", "Cd", "Cd", "Se", "Se", "Se", "Se", "Se", "Pb", "Pb", "Pb", "Pb", "Pb", "Pb", "Pb", "Pb", "Pb", "Pb", "Pb", "Pb", "Pb", "Pb", "Pb", "Pb", "Pb", "Pb", "Pb", "Pb", "Pb", "Pb", "Pb", "Pb", "Pb", "Pb", "Pb", "Pb", "Pb"], "cartesian_positions_angstrom": [[-5.67, -2.576, -16.058], [-4.579, -6.138, -15.998], [-8.053, -7.228, -15.985], [-12.597, -4.879, -15.974], [-10.082, -0.536, -15.863], [-9.112, -3.875, -15.86], [-6.859, 0.746, -15.744], [-2.397, -1.662, -15.829], [-6.284, -4.518, -13.599], [-3.372, -3.973, -13.451], [-6.813, 2.884, -13.025], [-11.291, -2.726, -13.056], [-6.658, -7.202, -12.732], [-6.719, -1.844, -12.691], [-9.229, 2.268, -11.312], [-4.294, -2.169, -10.956], [-4.566, 2.265, -10.966], [-9.113, -2.251, -10.928], [-4.377, -6.794, -10.812], [-9.005, 0.186, -9.399], [-9.007, 4.277, -9.336], [-4.491, -4.399, -9.241], [-4.513, 0.038, -9.178], [-8.995, -4.505, -9.216], [-11.277, -4.528, -7.821], [-11.215, 0.019, -7.828], [-6.74, -4.499, -7.801], [-6.807, 0.009, -7.834], [-2.228, -0.004, -7.805], [-6.75, 2.25, -6.324], [-11.251, -2.25, -6.324], [-6.75, -6.751, -6.324], [-6.75, -2.25, -6.324], [-2.25, -2.25, -6.324], [-4.5, 2.25, -4.631], [-9.0, -2.25, -4.631], [-4.5, -6.751, -4.631], [-4.5, -2.25, -4.631], [-9.0, 2.25, -4.631], [-9.0, -4.501, -2.94], [-9.0, 0.0, -2.94], [-4.5, -4.501, -2.94], [-4.5, 0.0, -2.94], [0.0, 0.0, -2.94], [-11.251, -4.501, -1.47], [-11.251, 0.0, -1.47], [-6.75, -4.501, -1.47], [-6.75, 0.0, -1.47], [-2.25, 0.0, -1.47], [-6.75, 2.25, 0.0], [-11.251, -2.25, 0.0], [-6.75, -6.751, 0.0], [-6.75, -2.25, 0.0], [-2.25, -2.25, 0.0], [-4.5, 2.25, 1.693], [-9.0, -2.25, 1.693], [-4.5, -6.751, 1.693], [-4.5, -2.25, 1.693], [-9.0, 2.25, 1.693], [-9.0, -4.501, 3.384], [-9.0, 0.0, 3.384], [-4.5, -4.501, 3.384], [-4.5, 0.0, 3.384], [0.0, 0.0, 3.384], [-11.251, -4.501, 4.854], [-11.251, 0.0, 4.854], [-6.75, -4.501, 4.854], [-6.75, 0.0, 4.854], [-2.25, 0.0, 4.854], [-6.75, 2.25, 6.324], [-11.251, -2.25, 6.324], [-6.75, -6.751, 6.324], [-6.75, -2.25, 6.324], [-2.25, -2.25, 6.324], [-4.51, 2.322, 8.042], [-8.995, -2.329, 8.041], [-4.501, -6.748, 7.985], [-4.511, -2.204, 8.037], [-8.99, 2.187, 8.042], [-4.555, -4.501, 9.65], [-13.435, -4.504, 9.632], [-4.581, 0.079, 9.698], [-8.92, -0.097, 9.714], [-8.998, -4.504, 9.843], [-2.23, 0.108, 11.034], [-11.268, -0.116, 11.067], [-6.702, -4.532, 11.294], [-11.304, -4.467, 11.298], [-6.738, -0.035, 11.337], [-7.885, 2.269, 12.762], [-2.217, -2.242, 12.681], [-5.563, -2.307, 12.815], [-11.903, -2.176, 13.046], [-6.256, -6.836, 13.054], [-8.538, -6.168, 15.482], [-9.738, -2.801, 15.5], [-3.059, -0.453, 15.574], [-10.721, 0.478, 15.629], [-13.131, -4.176, 15.568], [-5.093, -4.795, 15.568], [-6.437, -1.649, 15.784], [-7.264, 1.714, 15.802], [-7.455, -3.999, 17.912], [-4.024, -2.787, 17.941], [-5.045, 0.607, 18.028], [-6.286, -7.24, 17.807], [-11.992, -1.746, 17.812], [-8.662, -0.592, 18.044], [-9.738, 2.814, 17.93], [-10.793, -4.973, 17.97], [-5.245, -5.051, 20.536], [-10.767, 0.562, 20.629], [-2.839, -0.536, 20.651], [-13.054, -3.941, 20.677], [-9.758, -2.776, 20.659], [-6.319, -1.65, 20.645], [-7.493, 1.717, 20.574], [-8.516, -6.107, 20.586]]}, "structure_relaxed_in_r2scan": {"lattice_angstrom": [[-9.0, 4.501, 0.0], [-4.5, -9.002, 0.0], [0.469, 3.417, 38.785]], "species": ["Pb", "Pb", "Pb", "Pb", "Pb", "Pb", "Pb", "Pb", "Se", "Pb", "Pb", "Pb", "Pb", "Pb", "Te", "Te", "Te", "Te", "Te", "Cd", "Cd", "Cd", "Cd", "Cd", "Se", "Se", "Se", "Se", "Se", "Cd", "Cd", "Cd", "Cd", "Cd", "Te", "Te", "Te", "Te", "Te", "Cd", "Cd", "Cd", "Cd", "Cd", "Se", "Se", "Se", "Se", "Se", "Cd", "Cd", "Cd", "Cd", "Cd", "Te", "Te", "Te", "Te", "Te", "Cd", "Cd", "Cd", "Cd", "Cd", "Se", "Se", "Se", "Se", "Se", "Cd", "Cd", "Cd", "Cd", "Cd", "Te", "Te", "Te", "Te", "Te", "Cd", "Cd", "Cd", "Cd", "Cd", "Se", "Se", "Se", "Se", "Se", "Pb", "Pb", "Pb", "Pb", "Pb", "Pb", "Pb", "Pb", "Pb", "Pb", "Pb", "Pb", "Pb", "Pb", "Pb", "Pb", "Pb", "Pb", "Pb", "Pb", "Pb", "Pb", "Pb", "Pb", "Pb", "Pb", "Pb", "Pb", "Pb"], "cartesian_positions_angstrom": [[-5.356, -1.97, -15.887], [-4.54, -6.292, -15.948], [-8.313, -7.675, -15.886], [-12.463, -4.857, -15.839], [-10.053, -0.733, -15.82], [-9.086, -4.07, -15.78], [-7.002, 0.864, -15.489], [-2.085, -1.661, -15.929], [-6.483, -4.445, -13.758], [-3.626, -3.817, -13.683], [-6.806, 2.86, -12.874], [-11.287, -2.774, -13.09], [-6.682, -7.139, -12.791], [-6.801, -1.784, -12.665], [-9.248, 2.292, -11.21], [-4.352, -2.188, -10.966], [-4.519, 2.266, -10.896], [-9.16, -2.261, -10.867], [-4.387, -6.76, -10.867], [-9.012, 0.173, -9.374], [-8.999, 4.35, -9.322], [-4.485, -4.411, -9.248], [-4.506, 0.01, -9.173], [-8.971, -4.499, -9.175], [-11.273, -4.518, -7.792], [-11.222, 0.018, -7.802], [-6.713, -4.499, -7.768], [-6.801, 0.004, -7.813], [-2.228, 0.001, -7.781], [-6.75, 2.25, -6.324], [-11.251, -2.25, -6.324], [-6.75, -6.751, -6.324], [-6.75, -2.25, -6.324], [-2.25, -2.25, -6.324], [-4.5, 2.25, -4.631], [-9.0, -2.25, -4.631], [-4.5, -6.751, -4.631], [-4.5, -2.25, -4.631], [-9.0, 2.25, -4.631], [-9.0, -4.501, -2.94], [-9.0, 0.0, -2.94], [-4.5, -4.501, -2.94], [-4.5, 0.0, -2.94], [0.0, 0.0, -2.94], [-11.251, -4.501, -1.47], [-11.251, 0.0, -1.47], [-6.75, -4.501, -1.47], [-6.75, 0.0, -1.47], [-2.25, 0.0, -1.47], [-6.75, 2.25, 0.0], [-11.251, -2.25, 0.0], [-6.75, -6.751, 0.0], [-6.75, -2.25, 0.0], [-2.25, -2.25, 0.0], [-4.5, 2.25, 1.693], [-9.0, -2.25, 1.693], [-4.5, -6.751, 1.693], [-4.5, -2.25, 1.693], [-9.0, 2.25, 1.693], [-9.0, -4.501, 3.384], [-9.0, 0.0, 3.384], [-4.5, -4.501, 3.384], [-4.5, 0.0, 3.384], [0.0, 0.0, 3.384], [-11.251, -4.501, 4.854], [-11.251, 0.0, 4.854], [-6.75, -4.501, 4.854], [-6.75, 0.0, 4.854], [-2.25, 0.0, 4.854], [-6.75, 2.25, 6.324], [-11.251, -2.25, 6.324], [-6.75, -6.751, 6.324], [-6.75, -2.25, 6.324], [-2.25, -2.25, 6.324], [-4.507, 2.367, 8.03], [-8.997, -2.34, 8.028], [-4.5, -6.736, 7.981], [-4.508, -2.199, 8.029], [-8.992, 2.208, 8.033], [-4.542, -4.49, 9.674], [-13.458, -4.488, 9.655], [-4.558, 0.112, 9.668], [-8.966, -0.097, 9.689], [-9.009, -4.484, 9.899], [-2.246, 0.141, 11.053], [-11.265, -0.109, 11.086], [-6.684, -4.504, 11.307], [-11.337, -4.437, 11.316], [-6.748, 0.004, 11.236], [-7.873, 2.262, 12.719], [-2.24, -2.22, 12.688], [-5.625, -2.218, 12.757], [-11.866, -2.157, 13.132], [-6.242, -6.815, 13.085], [-8.587, -6.157, 15.386], [-9.592, -2.953, 15.448], [-3.019, -0.428, 15.503], [-10.814, 0.519, 15.613], [-13.184, -4.271, 15.458], [-4.962, -4.693, 15.455], [-6.552, -1.552, 15.751], [-7.133, 1.667, 15.755], [-7.376, -3.78, 17.962], [-4.073, -2.732, 17.864], [-4.889, 0.619, 18.008], [-6.223, -7.145, 17.601], [-11.944, -1.872, 17.605], [-8.788, -0.485, 18.054], [-9.803, 2.852, 17.84], [-10.798, -5.019, 17.94], [-5.043, -5.166, 20.397], [-10.805, 0.567, 20.578], [-2.926, -0.566, 20.764], [-13.063, -4.115, 20.518], [-9.855, -2.868, 20.664], [-6.513, -1.873, 20.676], [-7.393, 1.402, 20.658], [-8.27, -6.14, 20.239]]}}, {"contact_face": "(100)", "contact_strains_percent": [-5.1, -5.1], "area_angstrom2": 101.3, "formula": "Cd40Pb47Se21Te26", "electron_barrier_eV": -0.05, "hole_barrier_eV": 1.15, "interface_energy_J_per_m2": 0.28, "rough_electron_barriers_at_the_semiconductors_upper_and_lower_faces_from_the_field_in_its_middle_eV": [-0.11, 0.01], "k_mesh": [4, 4, 1], "largest_force_eV_per_angstrom": 0.048, "relaxation_settled": true, "thickest_mixed_layer_angstrom": 1.6, "contact_atoms": 47, "contact_atoms_over_3.6_angstrom_from_the_semiconductors": 32, "structure_from_the_learned_potential": {"lattice_angstrom": [[-9.0, 4.501, 0.0], [-4.5, -9.002, 0.0], [2.18, 2.103, 44.017]], "species": ["Pb", "Pb", "Pb", "Pb", "Pb", "Pb", "Pb", "Pb", "Pb", "Pb", "Pb", "Pb", "Pb", "Pb", "Te", "Te", "Te", "Te", "Te", "Cd", "Cd", "Cd", "Cd", "Cd", "Se", "Se", "Se", "Se", "Se", "Cd", "Cd", "Cd", "Cd", "Cd", "Te", "Te", "Te", "Te", "Te", "Cd", "Cd", "Cd", "Cd", "Cd", "Se", "Se", "Se", "Se", "Se", "Cd", "Cd", "Cd", "Cd", "Cd", "Te", "Te", "Te", "Te", "Te", "Cd", "Cd", "Cd", "Cd", "Cd", "Se", "Se", "Se", "Se", "Se", "Cd", "Cd", "Cd", "Cd", "Cd", "Te", "Te", "Te", "Te", "Te", "Cd", "Cd", "Cd", "Cd", "Cd", "Se", "Se", "Se", "Se", "Se", "Cd", "Cd", "Cd", "Cd", "Cd", "Te", "Te", "Te", "Te", "Te", "Pb", "Pb", "Pb", "Pb", "Pb", "Se", "Pb", "Te", "Pb", "Pb", "Pb", "Pb", "Pb", "Pb", "Pb", "Pb", "Pb", "Pb", "Pb", "Pb", "Pb", "Pb", "Pb", "Pb", "Pb", "Pb", "Pb", "Pb", "Pb", "Pb", "Pb", "Pb", "Pb", "Pb", "Pb"], "cartesian_positions_angstrom": [[-11.294, -4.678, -16.171], [-4.678, 0.172, -15.681], [-8.08, 1.082, -15.72], [-1.453, -0.971, -15.977], [-4.708, -6.74, -15.719], [-7.876, -5.609, -15.639], [-5.261, -3.219, -15.374], [-8.756, -2.291, -15.576], [-2.289, -4.695, -14.643], [-11.238, -2.995, -12.927], [-6.767, -1.102, -13.153], [-2.319, -1.944, -12.863], [-6.812, -7.616, -13.076], [-6.671, 2.433, -12.889], [-4.555, -6.788, -11.066], [-8.935, -2.232, -11.089], [-4.686, -2.224, -11.017], [-8.874, -6.765, -10.929], [-8.986, 2.271, -10.93], [-4.514, -4.509, -9.336], [-9.056, -0.06, -9.282], [-8.941, -4.426, -9.292], [-4.523, -0.036, -9.234], [-4.489, -8.945, -9.238], [-11.209, -4.492, -7.831], [-2.293, -4.503, -7.832], [-6.721, -4.501, -7.809], [-6.796, -0.003, -7.813], [-2.254, -0.003, -7.802], [-6.75, 2.25, -6.324], [-11.251, -2.25, -6.324], [-6.75, -6.751, -6.324], [-6.75, -2.25, -6.324], [-2.25, -2.25, -6.324], [-4.5, 2.25, -4.631], [-9.0, -2.25, -4.631], [-4.5, -6.751, -4.631], [-4.5, -2.25, -4.631], [-9.0, 2.25, -4.631], [-9.0, -4.501, -2.94], [-9.0, 0.0, -2.94], [-4.5, -4.501, -2.94], [-4.5, 0.0, -2.94], [0.0, 0.0, -2.94], [-11.251, -4.501, -1.47], [-2.25, -4.501, -1.47], [-6.75, -4.501, -1.47], [-6.75, 0.0, -1.47], [-2.25, 0.0, -1.47], [-6.75, 2.25, 0.0], [-11.251, -2.25, 0.0], [-6.75, -6.751, 0.0], [-6.75, -2.25, 0.0], [-2.25, -2.25, 0.0], [-4.5, 2.25, 1.693], [-9.0, -2.25, 1.693], [-4.5, -6.751, 1.693], [-4.5, -2.25, 1.693], [-9.0, 2.25, 1.693], [-9.0, -4.501, 3.384], [-9.0, 0.0, 3.384], [-4.5, -4.501, 3.384], [-4.5, 0.0, 3.384], [0.0, 0.0, 3.384], [-11.251, -4.501, 4.854], [-2.25, -4.501, 4.854], [-6.75, -4.501, 4.854], [-6.75, 0.0, 4.854], [-2.25, 0.0, 4.854], [-6.75, 2.25, 6.324], [-11.251, -2.25, 6.324], [-6.75, -6.751, 6.324], [-6.75, -2.25, 6.324], [-2.25, -2.25, 6.324], [-4.503, 2.251, 8.028], [-9.001, -2.26, 8.03], [-4.498, -6.762, 8.032], [-4.501, -2.255, 8.03], [-8.999, 2.241, 8.024], [-4.499, -0.0, 9.696], [-9.018, -4.508, 9.711], [-13.477, -4.515, 9.701], [-4.483, -4.507, 9.701], [-8.998, -0.008, 9.696], [-2.242, -0.049, 11.171], [-6.751, -4.485, 11.177], [-11.235, -0.049, 11.213], [-6.753, 0.05, 11.205], [-11.251, -4.514, 11.241], [-6.695, -6.772, 12.561], [-6.806, -2.209, 12.6], [-2.192, -2.296, 12.644], [-11.253, -2.272, 12.715], [-6.811, 2.26, 12.735], [-4.543, -6.801, 14.392], [-8.914, -6.758, 14.337], [-4.533, -2.36, 14.302], [-9.047, 2.334, 14.469], [-8.967, -2.323, 14.431], [-4.078, -0.088, 16.244], [-8.186, -4.579, 16.368], [-4.887, -4.566, 16.384], [-9.31, -0.029, 16.411], [-4.723, -8.886, 16.765], [-6.64, 0.139, 17.324], [-10.943, -5.78, 17.606], [-11.496, -2.451, 17.949], [-4.811, -6.129, 20.007], [-5.325, 1.719, 20.367], [-3.396, -2.871, 20.042], [-8.973, 2.644, 19.878], [-9.714, -0.52, 20.226], [-7.693, -4.553, 19.97], [-10.986, -4.097, 20.585], [-6.469, -1.508, 19.974], [-2.407, 0.334, 19.645], [-6.165, 3.091, 23.524], [-8.752, -2.819, 22.665], [-7.454, 0.244, 22.671], [-2.929, 2.404, 22.611], [-5.579, -3.791, 22.62], [-4.14, -0.764, 22.588], [-9.262, 4.912, 22.362], [-11.857, -1.167, 22.654], [-10.421, 1.832, 22.817], [-8.166, -4.848, 25.646], [-6.744, -1.77, 25.396], [-4.958, 1.036, 25.895], [-4.945, -5.654, 25.772], [-3.536, -2.644, 25.736], [-1.757, 0.214, 25.795], [-11.208, -3.187, 25.228], [-9.747, -0.196, 25.521], [-8.261, 2.614, 26.208]]}, "structure_relaxed_in_r2scan": {"lattice_angstrom": [[-9.0, 4.501, 0.0], [-4.5, -9.002, 0.0], [2.114, 2.008, 43.837]], "species": ["Pb", "Pb", "Pb", "Pb", "Pb", "Pb", "Pb", "Pb", "Pb", "Pb", "Pb", "Pb", "Pb", "Pb", "Te", "Te", "Te", "Te", "Te", "Cd", "Cd", "Cd", "Cd", "Cd", "Se", "Se", "Se", "Se", "Se", "Cd", "Cd", "Cd", "Cd", "Cd", "Te", "Te", "Te", "Te", "Te", "Cd", "Cd", "Cd", "Cd", "Cd", "Se", "Se", "Se", "Se", "Se", "Cd", "Cd", "Cd", "Cd", "Cd", "Te", "Te", "Te", "Te", "Te", "Cd", "Cd", "Cd", "Cd", "Cd", "Se", "Se", "Se", "Se", "Se", "Cd", "Cd", "Cd", "Cd", "Cd", "Te", "Te", "Te", "Te", "Te", "Cd", "Cd", "Cd", "Cd", "Cd", "Se", "Se", "Se", "Se", "Se", "Cd", "Cd", "Cd", "Cd", "Cd", "Te", "Te", "Te", "Te", "Te", "Pb", "Pb", "Pb", "Pb", "Pb", "Se", "Pb", "Te", "Pb", "Pb", "Pb", "Pb", "Pb", "Pb", "Pb", "Pb", "Pb", "Pb", "Pb", "Pb", "Pb", "Pb", "Pb", "Pb", "Pb", "Pb", "Pb", "Pb", "Pb", "Pb", "Pb", "Pb", "Pb", "Pb", "Pb"], "cartesian_positions_angstrom": [[-11.412, -4.611, -16.117], [-4.761, 0.218, -15.743], [-8.15, 1.084, -15.534], [-1.37, -0.998, -15.954], [-4.767, -6.718, -15.606], [-7.92, -5.583, -15.64], [-5.229, -3.233, -15.304], [-8.731, -2.274, -15.493], [-2.299, -4.642, -14.621], [-11.254, -2.948, -12.912], [-6.714, -1.046, -13.214], [-2.292, -1.875, -12.814], [-6.863, -7.57, -13.001], [-6.629, 2.583, -12.879], [-4.579, -6.795, -11.034], [-8.899, -2.261, -11.099], [-4.665, -2.265, -10.995], [-8.912, -6.786, -10.856], [-8.94, 2.252, -10.912], [-4.499, -4.52, -9.311], [-9.052, -0.1, -9.298], [-8.926, -4.414, -9.274], [-4.53, -0.098, -9.214], [-4.483, -8.965, -9.235], [-11.203, -4.491, -7.809], [-2.274, -4.508, -7.811], [-6.71, -4.502, -7.78], [-6.805, -0.008, -7.79], [-2.25, -0.007, -7.781], [-6.75, 2.25, -6.324], [-11.251, -2.25, -6.324], [-6.75, -6.751, -6.324], [-6.75, -2.25, -6.324], [-2.25, -2.25, -6.324], [-4.5, 2.25, -4.631], [-9.0, -2.25, -4.631], [-4.5, -6.751, -4.631], [-4.5, -2.25, -4.631], [-9.0, 2.25, -4.631], [-9.0, -4.501, -2.94], [-9.0, 0.0, -2.94], [-4.5, -4.501, -2.94], [-4.5, 0.0, -2.94], [0.0, 0.0, -2.94], [-11.251, -4.501, -1.47], [-2.25, -4.501, -1.47], [-6.75, -4.501, -1.47], [-6.75, 0.0, -1.47], [-2.25, 0.0, -1.47], [-6.75, 2.25, 0.0], [-11.251, -2.25, 0.0], [-6.75, -6.751, 0.0], [-6.75, -2.25, 0.0], [-2.25, -2.25, 0.0], [-4.5, 2.25, 1.693], [-9.0, -2.25, 1.693], [-4.5, -6.751, 1.693], [-4.5, -2.25, 1.693], [-9.0, 2.25, 1.693], [-9.0, -4.501, 3.384], [-9.0, 0.0, 3.384], [-4.5, -4.501, 3.384], [-4.5, 0.0, 3.384], [0.0, 0.0, 3.384], [-11.251, -4.501, 4.854], [-2.25, -4.501, 4.854], [-6.75, -4.501, 4.854], [-6.75, 0.0, 4.854], [-2.25, 0.0, 4.854], [-6.75, 2.25, 6.324], [-11.251, -2.25, 6.324], [-6.75, -6.751, 6.324], [-6.75, -2.25, 6.324], [-2.25, -2.25, 6.324], [-4.499, 2.262, 8.023], [-8.999, -2.258, 8.029], [-4.498, -6.758, 8.029], [-4.5, -2.259, 8.027], [-8.998, 2.238, 8.02], [-4.493, 0.005, 9.701], [-8.99, -4.501, 9.74], [-13.469, -4.517, 9.715], [-4.493, -4.508, 9.73], [-9.002, -0.008, 9.722], [-2.237, -0.051, 11.156], [-6.739, -4.483, 11.206], [-11.24, -0.051, 11.212], [-6.742, 0.065, 11.188], [-11.24, -4.508, 11.227], [-6.68, -6.794, 12.59], [-6.763, -2.178, 12.626], [-2.19, -2.294, 12.653], [-11.269, -2.281, 12.732], [-6.788, 2.266, 12.738], [-4.539, -6.78, 14.42], [-8.908, -6.768, 14.337], [-4.502, -2.324, 14.325], [-9.028, 2.379, 14.439], [-8.961, -2.276, 14.388], [-4.115, -0.064, 16.313], [-8.237, -4.53, 16.339], [-4.922, -4.536, 16.406], [-9.394, 0.015, 16.368], [-4.739, -8.898, 16.815], [-6.732, 0.078, 17.357], [-10.942, -5.904, 17.634], [-11.469, -2.477, 17.961], [-4.819, -6.019, 19.988], [-5.285, 1.647, 20.36], [-3.358, -2.884, 20.056], [-8.932, 2.66, 19.858], [-9.711, -0.482, 20.184], [-7.701, -4.551, 19.93], [-10.924, -4.084, 20.532], [-6.494, -1.576, 20.034], [-2.347, 0.291, 19.824], [-6.072, 3.056, 23.481], [-8.794, -2.758, 22.59], [-7.42, 0.246, 22.683], [-2.925, 2.358, 22.552], [-5.652, -3.849, 22.61], [-4.126, -0.879, 22.59], [-9.108, 5.064, 22.31], [-11.836, -0.964, 22.594], [-10.217, 1.916, 22.777], [-8.224, -4.759, 25.544], [-6.761, -1.761, 25.34], [-5.002, 1.044, 25.882], [-5.046, -5.77, 25.755], [-3.579, -2.779, 25.623], [-1.847, 0.088, 25.729], [-11.312, -3.204, 25.037], [-9.82, -0.2, 25.458], [-8.25, 2.639, 26.018]]}}], "notes_on_the_results": {"notes": ["in cells 1, 2, 3 and 4 the two interfaces together are rich in the semiconductor's anions, as the search could choose among a face's endings and add atoms; a real contact with fewer to draw on could have another barrier", "at electron barriers under 0.14 eV the Fermi level is inside r²SCAN's own conduction band, whose electrons may hold the barrier up", "in 1 of its 4 cells the two crystals have mixed, so the interface isn't abrupt: the barrier there is that of the mixed layer found, and not of the contact's own crystal and face, and the interface energy includes the heat of that reaction, as far as this thin cell and short search let it go", "the search could add or remove atoms at the chemical potentials given, as if from a reservoir, and the interface energy includes what that gained; had the two crystals been their only source, with pure elements left over or the alloy's proportions shifted, the same cells would give 0.56 J/m², or less if those elements reacted in turn", "along (001) this ordered alloy is a stack of pure planes, and the search tried only three of each face's four endings, so which parent compound's layer meets the contact, and a surplus of up to a plane, may come from that limit or from only a slight preference"]}, "run_times": ["structure search with the learned potential PET-MAD, 5 runs (79 to 134 atoms): 546 to 799 s each on 16 vCPUs (AMD EPYC).", "r²SCAN relaxation in our DFT code, 4 runs (79 to 134 atoms): 159 to 494 s each on 16 vCPUs (AMD EPYC).", "r²SCAN single point in our DFT code (121 atoms): 1,959 s on 16 vCPUs (AMD EPYC).", "r²SCAN single point in our DFT code (79 atoms): 133 s on 16 vCPUs (AMD EPYC).", "r²SCAN single point in our DFT code, 2 runs (118 to 134 atoms): 265 to 287 s each on 60 vCPUs (Intel Xeon)."]}